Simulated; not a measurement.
{"formula": "ZnAl2S4", "space_group": "P-42m", "property": "band gap under pressure", "method": {"name": "r²SCAN, from cells of slightly less and more volume with the shape and atoms relaxed, at 0 K", "program": "dft", "known_error": "In our tests of r²SCAN on nine mostly stiff crystals without moments, the gap's dE/d ln V was on average 1.0 eV from the measured one and its dE/dP 7 meV per GPa, though a soft crystal's error per GPa can be many times that."}, "notes": ["The remaining notes are on the crystal's structure and ground state.", "The gap in r²SCAN is typically 20 to 30% too narrow, by our tests."], "caution": "Some of these results are doubtful; see the notes after them.", "values": {"gap_slope_with_pressure_meV_per_GPa": null, "gap_slope_with_log_volume_eV": null, "least_direct_gap_slope_with_log_volume_eV": null, "hydrostatic_bulk_modulus_GPa": 59.0}, "structure": {"cell": {"a": 5.178, "c": 5.374}, "sites": [["Zn", "1a", 0, 0, 0], ["Al", "2f", 0.5, 0, 0.5], ["S", "4n", 0.2607, 0.2607, 0.2507]], "relaxed_in": "r²SCAN", "starting_structure": "a calculated one from the Alexandria database"}, "ground_state": {"method": "r²SCAN", "program": "dft", "energy_above_hull_meV_per_atom": 16, "band_gap_eV": 3.49, "magnetic_order": "none"}, "notes_on_the_results": {"notes": ["With 2% less and more volume (steps of 0.02 in ln V), and the shape and atoms relaxed, the pressure changes by +1.23 and −1.14 GPa, which is a bulk modulus of 59.0 GPa. Each 1% of volume changes a by 0.30% and c by 0.41%.", "The r²SCAN gap changes by −32 meV when squeezed and by −20 meV when stretched. Those make no single slope. The squeezed side alone gives a dE/d ln V of 1.59 eV and the stretched side −0.99, and neither counts as a result.", "The least direct gap changes by −35 meV when squeezed and by −17 meV when stretched. Those make no single slope. The squeezed side alone gives a dE/d ln V of 1.74 eV and the stretched side −0.84, and neither counts as a result.", "The remaining notes are on the crystal's structure and ground state.", "The crystal lies 16 meV per atom above another structure of this formula, a measured one (COD 2310489) in space group Fd-3m."]}, "run_times": {"this_property": ["r²SCAN relaxation in a fixed cell, 5 runs (7 atoms, 250 k-points): from 12 s (1 step) to 20 s (3 steps) on 4 vCPUs (Intel Xeon), summing to 75 s.", "r²SCAN single point with band energies, 3 runs (7 atoms, bands at 24 k-points): from 8 s (54 k-points) to 9 s (5×5×5 k-mesh) on 4 vCPUs (Intel Xeon), summing to 26 s.", "Together these used 6.7 vCPU-minutes."]}}